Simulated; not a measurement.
{"formula": "Cs2KCu2F7", "space_group": "I4/mmm", "property": "altermagnetism and spin splitting", "method": {"name": "r²SCAN+U (U = 3 eV on Cu)", "program": "dft", "known_error": "Its classing of a given order agreed with a second analysis for all 137 antiferromagnets in our tests, so it is as sure as the calculated order and structure."}, "notes": ["The remaining notes are on the crystal's structure and ground state.", "In our tests on five chlorides and bromides, the gap in r²SCAN with a U was up to 1.5 eV too narrow. We have tested no fluoride, whose gap may be several eV too narrow.", "r²SCAN+U can choose the wrong magnetic order, or give one to a crystal that really has none."], "caution": "The crystal's structure or ground state is in some doubt; see the notes after the results.", "values": {"is_altermagnet": false, "largest_spin_moment_within_a_sphere_μB": 0.8}, "structure": {"cell": {"a": 4.239, "c": 21.898}, "sites": [["Cs", "4e", 0, 0, 0.1811], ["K", "2a", 0, 0, 0], ["Cu", "4e", 0, 0, 0.4128], ["F", "2b", 0, 0, 0.5], ["F", "4e", 0, 0, 0.3264], ["F", "8g", 0, 0.5, 0.0854]], "relaxed_in": "r²SCAN+U (U = 3 eV on Cu)", "starting_structure": "a calculated one from the Alexandria database"}, "ground_state": {"method": "r²SCAN+U", "program": "dft", "energy_above_hull_meV_per_atom": 29, "magnetic_order": "antiferromagnetic"}, "notes_on_the_results": {"notes": ["In the calculated order, spins are opposed in all of the Cu–Cu pairs at 3.82 Å and in all at 4.24 Å. The real crystal's pattern can be another.", "It isn't an altermagnet, since a translation takes one spin's atoms to the other's, which makes the two spins' bands the same at every k-point. None of the orders that were searched is one.", "The remaining notes are on the crystal's structure and ground state.", "In rougher runs, whose k-points may differ, another magnetic order lies only 2.9 meV per Cu above the one that is given, and has a gap in r²SCAN+U that is about 0.5 eV narrower."]}}